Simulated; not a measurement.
{"formula": "K2PtCl4", "space_group": "P4/mmm", "property": "barrier to an ion's migration", "of": {"ion": "Cl", "charge": -1, "mechanism": "vacancy", "path": "the easiest"}, "method": {"name": "HSE06 in a supercell, on paths from nudged elastic bands in the learned potential PET-MAD", "program": "The DFT code, with UPET 0.3.1 and ASE 3.30 for the paths", "known_error": "In our tests on 21 barriers of charged defects in insulators, nearly all of them vacancies, HSE06 missed the measured one by 0.16 eV on average and was too low in 17, where r²SCAN missed by 0.13 eV."}, "notes": ["The barrier is the least energy, above the lowest form of one isolated vacancy, at which the hops that were found join into an endless path. The energy to make the vacancy, its binding to other defects, and zero-point motion are left out.", "The potential's own figures and the hops' lengths come from structures that the learned potential PET-MAD relaxed and DFT didn't. The potential was trained on r²SCAN, and has no notion of charge.", "HSE06 samples the supercell's whole zone with one special k-point.", "The search follows a limited number of forms and hops, and can miss a lower path.", "Fixed settings of the search for hops, unless a run says otherwise: BFGS relaxes the defect's forms to 0.015 eV/Å or for 150 steps, whichever comes first. Each hop is first relaxed halfway along, in up to 5 of the roomiest ways past the atoms in between. Only hops that may bear on a barrier, and a few more, get a band, by one of those ways. Another way gets one only if its middle lies below that band's top, so a lower way can be missed. A band starts with 5 to 9 images between its ends, and has springs of 1 eV/Å² and the improved tangent. FIRE moves it to 0.3 eV/Å or for 25 steps, and then, with its top image climbing and looser limits for the others, to 0.04 eV/Å or for 80 steps. A band that passes a resting place is split there. A top image that hasn't settled is then moved on its own, by BFGS. A hop is given up if its ends relax to other places, if over 0.12 eV/Å is left on its top image, or if an atom jumps over 2.2 Å between images. In a larger cell BFGS relaxes each form and saddle to 0.01 eV/Å or for 110 steps, with a saddle kept from moving along its unstable mode, or along its band if none is found. It counts as lost there if its fastest atom's distance to one of its 4 nearest neighbours changes by over 0.3 Å. Any band still running 120 minutes into the search is stopped, and so is any relaxation at 180 minutes.", "Fixed settings of the denser bands in PET-MAD: up to 12 hops that still have no saddle, and may decide the easiest path or the barrier that was asked for, get such bands from two starts, and keep the lower. Those have 7 to 35 images between their ends, whatever number the run has set, and springs of 5 eV/Å². FIRE moves them whole for up to 250 steps, and only then do their top images climb, by BFGS. They are given up 220 minutes into the search, and in this potential the search's other two limits on time are 180 minutes longer than usual.", "Fixed settings of DFT's correction of a hop: it takes up to 10 quasi-Newton steps, which start from the potential's force constants and move no atom over 0.2 Å. They end once the next is predicted to change the energy by under 0.02 eV, or 0.06 after the last that is allowed, and that change is added. A saddle whose first forces reach 0.15 eV/Å (rms) is also tested by a step off it, if any step is left. HSE06 takes its own such steps after the semilocal functional's, from that one's geometry and force constants wherever it has settled the cell.", "The values leave out spin–orbit coupling.", "The remaining notes are on the crystal's structure and ground state.", "In our tests on compounds of Rh, Ir, Pd, Pt or Au with oxygen or a halogen, the gap in r²SCAN+rVV10 was typically 30 to 50% narrower than HSE06's, which may itself be too wide.", "With spin–orbit coupling a gap in r²SCAN+rVV10 is usually too narrow, so it needn't be nearer the real one than the gap without."], "caution": "Some of these results are doubtful; see the notes after them.", "structure": {"cell": {"a": 6.958, "c": 4.045}, "sites": [["K", "2e", 0, 0.5, 0.5], ["Pt", "1a", 0, 0, 0], ["Cl", "4j", 0.2351, 0.2351, 0]], "relaxed_in": "r²SCAN+rVV10", "starting_structure": "a measured one from the Crystallography Open Database"}, "values": {"barrier_eV": 0.49, "path_crosses_the_crystal": "along c", "hops_calculated_in_DFT": [{"between": "the split vacancy and the plain vacancy", "atoms_move_in_step": false, "atoms_move_by_Å": [4.63, 2.06], "saddle_above_the_lowest_form_eV": 0.49}, {"between": "the split vacancy and the plain vacancy", "length_Å": 2.06, "saddle_above_the_lowest_form_eV": 0.51}], "energy_above_the_lowest_form_eV": {"the split vacancy": 0.0, "the form that turned up along a path": 0.22, "the plain vacancy": 0.47}, "neighbours_of_the_ion_that_moves_farthest": {"at_the_limiting_saddle": "1 Pt at 2.26 Å and 2 K at 3.05 Å", "nearest_other_atom_there": "Cl at 3.19 Å", "nearest_Pt_there_had_they_not_moved": "2.02 Å", "nearest_Pt_when_it_is_on_its_lattice_site": "1 at 2.31 Å"}, "by_the_learned_potential_alone": {"barrier_without_size_correction_eV": 0.31, "energies_along_the_limiting_hop_without_size_correction_eV": [0.02, 0.28, 0.31, 0.31, 0.19, 0.02, 0.15, 0.3, 0.28, 0.29, 0.27], "limiting_hop_bows_by_Å": 1.3}}, "ground_state": {"method": "r²SCAN+rVV10", "program": "dft", "energy_above_hull_meV_per_atom": 16, "magnetic_order": "none"}, "notes_on_the_results": {"notes": ["The supercell has 56 atoms and repeats every 12.7 Å, with the crystal's lattice held. The vacancy is made by removing Cl⁻, against a uniform background charge, so no polaron goes with it. The lattice is r²SCAN+rVV10's, and HSE06's own could give another barrier. Nothing is added to HSE06 for the dispersion forces that the ground state's method has. The potential has no notion of charge, so its own energies may be those of another charge.", "As the potential relaxes it in this supercell, without DFT, the vacancy can rest in several forms. The lowest turned up only along one of the paths, and is split, with one Cl between two empty sites that lie 4.63 Å apart (that Cl has 1 Pt at 2.30 Å, 1 more Pt at 2.78 Å and 4 K at 3.38 Å). Another, which is 0.02 eV higher, is split, with one Cl between two empty sites that lie 4.04 Å apart (that Cl has 2 Pt at 2.39 Å and 2 K at 3.05 Å). Another, which is 0.26 eV higher, is on a single site.", "The potential, which knows no charge, moves atoms of another element by over 0.7 Å, so DFT also started the charged vacancy without that move. The two starts ended differently. At its last step, settled or not, the one without the move lay 0.47 eV above the lowest form in HSE06.", "The barrier isn't corrected for the strain between the defect and its periodic copies, which is often worth 0.1 eV. The potential's correction, from a cell of 224 atoms (19.7 Å), wasn't applied, since the potential misses HSE06's energy for a form or saddle here by over 0.2 eV. The potential's own barrier is about the same in both cells, at 0.31 and 0.33 eV.", "In the potential, and before any correction for the cell's size, the limiting hop has a resting place on the way, 0.30 eV below the saddle.", "For comparison, r²SCAN+rVV10 by the DFT code puts the limiting saddle 0.38 eV above the same form of the vacancy, in the same supercell, where HSE06 has 0.49.", "On the vacancy as r²SCAN+rVV10 had relaxed it, HSE06 found forces of 0.10 eV/Å (rms), and took 1 step, which moved atoms by up to 0.02 Å. On the saddle as r²SCAN+rVV10 had relaxed it, HSE06 found forces of 0.12 eV/Å (rms), and took 1 step, which moved atoms by up to 0.13 Å.", "Of 16 candidate hops, the potential has a finished band for 12. The search dropped 1 of the 16 beforehand, for lying over about 8 eV halfway or for sliding to another resting place. With no correction for the cell's size, it has the limiting hop's top at 0.31 eV. The lowest hops that this calculation left to the potential are one from the plain vacancy to the plain vacancy, of 4.63 Å along ⟨110⟩, with its top at 0.29 eV; one from the plain vacancy to the plain vacancy, of 3.27 Å along a, at 0.81 eV; one from the split vacancy to the split vacancy, in which 3 atoms move, but not in step, by 3.27, 2.06 and 2.06 Å, at 0.81 eV. Those with no finished band include one from the split vacancy to the split vacancy, in which 3 atoms move, by 3.69, 2.06 and 2.06 Å, whose roughly relaxed middle lies at 1.90 eV.", "HSE06's barrier was sought only for the easiest path. In the semilocal functional, the easiest path takes 0.55 eV, and joining hops into one network in all three directions takes 2.14 eV, by a calculation that rests partly on structures which only the potential PET-OMat relaxed.", "To the potential this lattice is squeezed, with a mean pressure of 0.5 GPa, which can shift its own values.", "In the supercell the potential has 0.31 eV for the saddle that limits its own easiest path, and on the same structures, with no atom moved, a second potential, PET-OMat, has 0.33 eV."]}, "run_times": {"this_property": ["HSE06 single point, 11 runs: from 7 s (7 atoms, 45 k-points) to 73 s (55 atoms, 1 k-point, charged cell) on 16 vCPUs (AMD EPYC), summing to 10 min.", "The learned potential PET-MAD, relaxations and nudged elastic bands for a vacancy's hops, then single points of the smaller cell in PET-OMat (55 atoms, at least 12 paths, minima and saddles relaxed again with 223 atoms): 31 min on 16 vCPUs (AMD EPYC).", "The learned potential PET-MAD, finite-difference Hessian to precondition DFT's steps, 6 runs (55 atoms): 29 to 68 s each on 4 vCPUs, summing to 5.2 min.", "r²SCAN+rVV10 single point, 2 runs (55 atoms, 1 k-point, charged cell): 24 to 87 s each on 4 vCPUs (Intel Xeon).", "HSE06 single point, 2 runs (55 atoms, 1 k-point, charged cell): 2.1 to 5.1 min each on 16 vCPUs (Intel Xeon).", "r²SCAN+rVV10 single point, 11 runs (55 atoms, 1 k-point, charged cell): 23 to 56 s each on 4 vCPUs, summing to 5.9 min.", "Together these used 14 vCPU-hours."]}}